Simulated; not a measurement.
{"title": "The residual resistivity of amorphous Co65Ti35", "composition, at.%": {"Co": 65.0, "Ti": 35.0}, "series": ["The residual resistivity of amorphous Co–Ti"], "method": "The Kubo–Greenwood formula, summed by our own script on the levels and velocities of plane-wave PAW DFT in VASP 6.6.1, in PBEsol, r²SCAN and LDA, all on structures that PBEsol relaxed at 400 eV on 2×2×2 k-points. Each method has one self-consistent run on each cell, on 8 other inequivalent k-points, at 400 eV, with a Gaussian smearing of 0.1 eV and the PBE PAW datasets Ti_pv and Co. The moments are collinear and began parallel, but were free to turn over, and no other magnetic order was tried. Each spin's resistivity is fitted alone, and the two are combined in parallel, as if no spin flipped. PBEsol comes first, since r²SCAN tends to overestimate metals' moments. Since weak moments are easily lost, each run's charge first settled without spin, and moments of 0.8 μB on each Co then had 20 steps of plain mixing, before Pulay's. The atoms' relaxation lacked that care, and may have had smaller moments or none. A periodic cell conducts perfectly by itself, so each one's conductivity, as a mean over directions, was summed with an added scattering rate η of 0.1 to 0.5 eV (a Lorentzian's half width), and fitted to 1/(ρ + aη) + cη. The result is the cells' mean ρ, and the extrapolation is our own. The atoms are at rest, so it leaves out phonons, as well as grain boundaries, surfaces, spin–orbit coupling and localisation beyond the cell.", "structures found by": "Three glasses of 140 atoms in a cube were quenched on the learned potential PET-MAD-XS, which has no spin, with every mass set to 40 u. Each random packing was held at 3200 K for 4 ps, cooled to 960 K at a fixed volume, in 20 ps, and then further at zero pressure. The learned potential PET-MAD relaxed its atoms, and PBEsol then relaxed those and its volume. That is a far faster quench than any real one, and a deposited film may be less dense, differently ordered, partly crystalline or of several phases.", "our tests": "We haven't tested the size of the glass's cell, or the speed of its quench.", "lab check": "This method missed its lab check on glasses. r²SCAN (or PBEsol, for one with moments) was off by a factor of 1.5 on average, where our limit for passing is 1.35, against the measured resistivities of 14 amorphous alloys of transition metals with Si, Al or N. It was too low for 12 of them, and sevenfold too low for the richest in Si. It also put two of Ti with Si in the wrong order, among three pairs that differ only in composition. All were of two elements, only one had N, and none had Cu, Ru, Rh, Ir, B, C, O or two transition metals.", "doubts": ["Its moments began parallel, and its electrons' spins never flip. Unaligned moments or spin–orbit coupling could raise the value. r²SCAN tends to overestimate metals' moments."], "results": {"PBEsol": {"the residual resistivity, in µΩ·cm": 149, "the same from each cell alone, µΩ·cm": [148, 149, 151], "the same from η of 0.2 to 0.6 eV, µΩ·cm": 147, "the same for each spin alone, along the starting moments and against them, as a mean over the cells with spin, µΩ·cm": [310, 290], "states at the Fermi level, per eV and atom": 1.1, "mean and largest size of an atom's moment, μB": [0.3, 1.36], "each cell's net moment and the sum of its atoms' moments' sizes, μB": [[29.7, 43.2], [27.4, 40.5], [28.0, 41.0]]}, "r²SCAN": {"the residual resistivity, in µΩ·cm": 168, "the same from each cell alone, µΩ·cm": [164, 171, 170], "the same from η of 0.2 to 0.6 eV, µΩ·cm": 167, "the same for each spin alone, along the starting moments and against them, as a mean over the cells with spin, µΩ·cm": [330, 350], "states at the Fermi level, per eV and atom": 0.86, "mean and largest size of an atom's moment, μB": [0.9, 1.8], "each cell's net moment and the sum of its atoms' moments' sizes, μB": [[74.2, 127.5], [74.2, 125.6], [73.0, 123.8]]}, "LDA": {"the residual resistivity, in µΩ·cm": 143, "the same from each cell alone, µΩ·cm": [139, 144, 145], "the same from η of 0.2 to 0.6 eV, µΩ·cm": 141, "the same for each spin alone, along the starting moments and against them, as a mean over the cells with spin, µΩ·cm": [290, 280], "states at the Fermi level, per eV and atom": 1.1, "mean and largest size of an atom's moment, μB": [0.14, 1.12], "each cell's net moment and the sum of its atoms' moments' sizes, μB": [[15.3, 21.1]]}}, "the methods' range, as % of their mean": 16, "each element's rough share of the states at the Fermi level within the atoms' spheres, in PBEsol, %": {"Co": 81, "Ti": 19}, "the relaxed cells, in PBEsol": {"density, g/cm³": 7.61, "shortest and typical distance from an atom of the first element to the nearest of the second, Å": {"Ti–Ti": [2.62, 2.82], "Ti–Co": [2.2, 2.34], "Co–Co": [2.16, 2.33]}}, "the first cell": {"vectors, Å": [[11.891, 0.0, 0.0], [0.0, 11.891, 0.0], [0.0, 0.0, 11.891]], "atoms, Å": [["Ti", 7.07, 3.41, 9.18], ["Ti", 6.32, 3.66, 4.08], ["Ti", 7.63, 2.57, 6.34], ["Ti", 9.19, 2.14, 3.87], ["Ti", 4.4, 1.29, 9.64], ["Ti", 8.25, 9.09, 11.4], ["Ti", 10.82, 0.16, 5.39], ["Ti", 9.36, 8.42, 7.42], ["Ti", 1.48, 6.67, 7.46], ["Ti", 5.18, 1.52, 0.6], ["Ti", 3.78, 7.23, 3.61], ["Ti", 7.24, 6.16, 10.38], ["Ti", 5.74, 6.43, 7.39], ["Ti", 2.46, 9.49, 7.77], ["Ti", 3.69, 10.04, 3.39], ["Ti", 11.34, 10.38, 8.08], ["Ti", 3.16, 5.41, 9.67], ["Ti", 8.54, 4.19, 1.83], ["Ti", 11.58, 10.16, 1.17], ["Ti", 2.28, 1.41, 11.51], ["Ti", 1.11, 4.57, 2.56], ["Ti", 11.15, 1.04, 11.73], ["Ti", 8.49, 5.66, 7.81], ["Ti", 1.76, 8.42, 5.08], ["Ti", 11.18, 8.26, 11.02], ["Ti", 11.89, 5.08, 5.77], ["Ti", 0.84, 5.63, 11.61], ["Ti", 0.18, 1.99, 3.3], ["Ti", 2.33, 10.59, 0.58], ["Ti", 3.74, 4.39, 3.34], ["Ti", 7.06, 11.07, 9.26], ["Ti", 10.49, 3.53, 8.33], ["Ti", 5.5, 9.03, 7.79], ["Ti", 1.71, 3.3, 7.23], ["Ti", 6.34, 11.74, 6.54], ["Ti", 6.85, 6.35, 3.55], ["Ti", 2.85, 1.45, 4.23], ["Ti", 3.2, 4.21, 0.53], ["Ti", 3.53, 8.97, 10.46], ["Ti", 0.98, 11.02, 3.51], ["Ti", 11.14, 8.48, 3.69], ["Ti", 9.55, 6.35, 0.2], ["Ti", 3.54, 0.63, 6.97], ["Ti", 9.47, 10.47, 3.34], ["Ti", 5.14, 10.24, 1.01], ["Ti", 5.7, 7.71, 0.29], ["Ti", 9.58, 6.6, 5.21], ["Ti", 8.57, 1.61, 0.66], ["Ti", 6.58, 10.36, 4.04], ["Co", 8.11, 0.19, 2.58], ["Co", 0.88, 4.82, 8.86], ["Co", 3.61, 8.44, 1.39], ["Co", 2.1, 1.53, 8.82], ["Co", 9.58, 4.12, 6.15], ["Co", 0.59, 0.12, 9.84], ["Co", 2.4, 5.75, 5.08], ["Co", 5.11, 1.97, 5.72], ["Co", 2.72, 11.23, 9.65], ["Co", 7.53, 7.45, 6.25], ["Co", 5.84, 0.05, 2.39], ["Co", 0.36, 6.56, 3.84], ["Co", 4.68, 11.38, 10.98], ["Co", 5.23, 7.25, 9.87], ["Co", 10.53, 2.74, 1.67], ["Co", 8.98, 4.74, 10.04], ["Co", 3.72, 7.6, 6.16], ["Co", 9.75, 8.65, 1.61], ["Co", 9.41, 7.26, 9.69], ["Co", 11.64, 8.09, 8.65], ["Co", 5.99, 9.41, 10.53], ["Co", 5.46, 3.89, 1.48], ["Co", 3.32, 6.72, 11.65], ["Co", 10.59, 3.8, 11.41], ["Co", 11.37, 2.66, 5.64], ["Co", 5.33, 4.9, 9.05], ["Co", 9.11, 2.37, 10.28], ["Co", 4.67, 6.11, 1.77], ["Co", 2.33, 3.37, 10.25], ["Co", 7.3, 5.11, 5.82], ["Co", 1.11, 0.58, 1.55], ["Co", 5.71, 8.14, 5.06], ["Co", 9.7, 6.5, 2.8], ["Co", 5.23, 5.32, 11.41], ["Co", 3.5, 7.48, 8.42], ["Co", 11.0, 5.01, 1.48], ["Co", 2.2, 6.47, 1.83], ["Co", 7.82, 7.53, 1.61], ["Co", 8.18, 8.38, 3.89], ["Co", 8.59, 4.6, 4.07], ["Co", 6.95, 5.63, 0.97], ["Co", 4.79, 3.2, 10.8], ["Co", 9.67, 1.57, 6.81], ["Co", 8.47, 11.83, 5.19], ["Co", 10.86, 10.66, 10.82], ["Co", 8.1, 1.22, 8.48], ["Co", 9.01, 11.21, 7.39], ["Co", 0.15, 2.56, 9.93], ["Co", 0.02, 1.53, 7.67], ["Co", 3.45, 0.21, 2.09], ["Co", 7.52, 9.73, 6.12], ["Co", 10.84, 4.3, 3.8], ["Co", 1.06, 9.71, 10.18], ["Co", 0.35, 10.19, 5.8], ["Co", 4.9, 5.64, 5.2], ["Co", 11.09, 5.78, 9.99], ["Co", 3.89, 3.16, 8.24], ["Co", 3.67, 3.62, 5.6], ["Co", 2.55, 10.95, 5.43], ["Co", 11.72, 7.28, 1.54], ["Co", 10.76, 6.12, 7.65], ["Co", 10.3, 0.68, 9.01], ["Co", 1.54, 8.23, 0.27], ["Co", 9.33, 11.01, 0.77], ["Co", 4.57, 9.98, 5.91], ["Co", 11.53, 7.92, 6.15], ["Co", 1.41, 11.54, 7.55], ["Co", 9.85, 9.71, 5.56], ["Co", 4.71, 0.02, 4.49], ["Co", 6.76, 1.4, 10.54], ["Co", 0.79, 3.14, 0.48], ["Co", 7.2, 3.62, 11.6], ["Co", 6.77, 1.25, 4.29], ["Co", 7.04, 2.28, 2.21], ["Co", 4.8, 2.07, 3.13], ["Co", 4.73, 10.99, 8.49], ["Co", 5.79, 8.38, 2.66], ["Co", 1.1, 0.95, 5.61], ["Co", 5.84, 1.65, 7.94], ["Co", 7.53, 9.82, 1.84], ["Co", 1.53, 7.31, 9.91], ["Co", 3.53, 5.32, 7.17], ["Co", 1.51, 3.48, 4.66], ["Co", 10.64, 0.39, 2.41], ["Co", 5.68, 3.92, 6.9], ["Co", 1.56, 8.7, 2.66], ["Co", 7.35, 8.14, 8.87], ["Co", 9.31, 9.72, 9.4], ["Co", 2.6, 2.51, 2.05], ["Co", 7.01, 11.44, 0.17], ["Co", 8.83, 11.88, 10.59]]}, "run_times": ["melting and quenching, on the learned potential PET-MAD-XS, 3 runs (140 atoms): 873 to 899 s each on 4 vCPUs (AMD EPYC).", "relaxations with the learned potential PET-MAD, and not DFT, 3 runs (140 atoms): 21 to 33 s each on 4 vCPUs (Intel Xeon).", "PBEsol test for moments, in VASP, 3 runs (140 atoms): 2,275 to 3,175 s each on 32 vCPUs (AMD EPYC).", "PBEsol relaxation, in VASP, 7 runs (140 atoms): 1,584 to 14,603 s each on 32 vCPUs (AMD EPYC, Intel Xeon).", "r²SCAN single point with optical matrix elements, in VASP, 3 runs (140 atoms): 5,756 to 7,830 s each on 32 vCPUs (AMD EPYC, Intel Xeon).", "PBEsol single point with optical matrix elements, in VASP, 3 runs (140 atoms): 4,231 to 11,145 s each on 32 vCPUs (AMD EPYC, Intel Xeon).", "LDA single point with optical matrix elements, in VASP, 3 runs (140 atoms): 3,824 to 4,493 s each on 32 vCPUs (AMD EPYC, Intel Xeon)."]}